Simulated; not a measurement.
{"formula": "Ca2Mg2GeSi", "space_group": "P4mm", "property": "point defect", "of": {"defect": "B on Ge's site"}, "method": {"name": "HSE06 supercell at one k-point, with the atoms held where r²SCAN left them after a search in PBEsol, and corrected for its size", "program": "VASP 6.6.1, with our DFT code for the band gap and the permittivities, and pydefect 0.10.1 for the correction"}, "notes": ["Charges from +1 to −1 were calculated, in a supercell of 48 atoms whose images lie 11.4 Å apart. There, at one mean-value k-point, away from Γ, VASP relaxed eight defect structures with PBEsol, and then, with r²SCAN, the best at each charge that the defect held. A relaxation stops, often at its first step in the second functional, once it is predicted to gain under 4 meV more in the first or 8 meV in the second, and that gain is counted. One that runs out of steps may have up to 50 meV left. The size correction (after Kumagai and Oba) uses a static permittivity of 23 to 27 by axis, from our DFT code's perturbation theory with r²SCAN. That functional gives this crystal a direct gap of only 0.32 eV, so the permittivity is a rough one, from a coarse k-mesh that avoids the points of high symmetry.", "Only the nearest neighbours are listed, so longer bonds may be left out.", "A shallow level's depth isn't the hybrid's own, since the model takes its mass and permittivity from the study in r²SCAN."], "caution": "The crystal's structure or ground state is in some doubt; see the notes after the results.", "structure": {"cell": {"a": 4.391, "c": 7.295}, "sites": [["Ca", "1a", 0, 0, 0], ["Ca", "1b", 0.5, 0.5, 0.3086], ["Mg", "2c", 0.5, 0, 0.6554], ["Ge", "1a", 0, 0, 0.4214], ["Si", "1b", 0.5, 0.5, 0.8853]], "relaxed_in": "r²SCAN", "starting_structure": "a calculated one from the Open Quantum Materials Database"}, "values": {"host_band_gap_eV": 0.5, "stable_charges": [0, -1], "transition_levels": [{"charges": "0/-1", "above_valence_band_eV": 0.01, "below_conduction_band_eV": 0.48, "kind": "shallow acceptor"}]}, "ground_state": {"method": "r²SCAN", "program": "our DFT code", "energy_above_hull_meV_per_atom": 24, "magnetic_order": "none"}, "notes_on_the_results": {"notes": ["VASP then ran HSE06 on two of the defect's structures and on the perfect cell, with the atoms held. Those are the states that were stable in r²SCAN or might become so, and the hybrid hasn't tested any other charge. The valence-band top is the perfect cell's highest level, moved by r²SCAN's step from its k-point to the true top, and the gap of 0.5 eV is HSE06's by our DFT code.", "As the Fermi level rises through the gap, the defect's charge goes from 0 to −1. (0/−1) is shallow: no deeper state of its hole was found, and a hydrogen-like model with a calculated band mass of 0.53 free-electron masses binds it by roughly 0.011 eV. No positive state was found to be stable in the gap.", "Counting from the valence-band top, the study from r²SCAN's energies, in the same gap, has (0/−1) shallow, about 0.011 eV from the valence-band top by a hydrogen-like model.", "At a charge of −1, it has 4 Mg at 2.53 Å and 5 Ca at 3.08 to 3.18 Å, where Ge had 4 Mg at 2.78 Å and 5 Ca at 3.07 to 3.21 Å.", "The remaining notes are on the crystal's structure and ground state.", "In r²SCAN, a gap as narrow as this crystal's is often half the real one, or less."], "on_the_method": {"known_error": "Only two deep acceptors' levels were checked, which were 0.06 and 0.13 eV deeper than measured."}}, "run_times": {"this_property": ["Our DFT code, r²SCAN single point (6 atoms, 64 k-points): 7 s on 4 vCPUs (Intel Xeon).", "Our DFT code, HSE06 single point with band energies, 6 runs (6 atoms, 108 k-points): from 31 s (bands at 4 k-points) to 97 s (bands at 6 k-points) on 16 vCPUs, summing to 6.1 min.", "Our DFT code, r²SCAN single point with band energies (6 atoms, 128 k-points, bands at 4 k-points): 9 s on 4 vCPUs (Intel Xeon).", "Our DFT code, r²SCAN DFPT permittivity and Born charges with their ground state (6 atoms, 75 k-points): 3.2 min on 4 vCPUs (Intel Xeon).", "Our DFT code, r²SCAN DFPT Γ-point phonons with their ground state (6 atoms, 75 k-points): 10 min on 4 vCPUs (Intel Xeon).", "pydefect, finite-size charge corrections, 8 runs: 2 s each on 4 vCPUs (AMD EPYC), summing to 16 s.", "Its runs, timed or not, include those on the perfect crystal, and the semilocal search for the defect's structures."]}}